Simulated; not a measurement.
{"fragment": "CH3C(C)CH", "formula": "C4H4", "face": "Mo(110)", "about": "Part of a network of reactions for the thermal atomic layer deposition of Mo on itself. The slab was cut from the crystal at rev-vdW-DF2's lattice (a = 3.149 Å), and is 6.7 Å thick, with its lowest 50% of atoms held. In rev-vdW-DF2's tests of this slab with Cl, CO and an adatom, a finer k-mesh than the energies' moved an energy of adsorption by up to 0.03 eV (1.5%), a wider cell (where the site was the same) by 0.02 eV (0.8%), and more held layers by 0.02 eV (0.9%), where the percentages are of those energies' mean size. ", "method": "Plane-wave PAW DFT. rev-vdW-DF2 made the structures and vibrations, from starts that learned potentials proposed, and r²SCAN+rVV10, optB88-vdW and RPBE are single points on those structures. optB88-vdW is close kin to rev-vdW-DF2, so their agreement shows little, and RPBE has no dispersion, so it binds large fragments too weakly. A star marks what is adsorbed. Each fragment is alone in its cell on a clean face, where a film that grows is crowded and rough. Energies are electronic, with no zero-point energy unless they say so. The slab is Mo64, with its lowest 32 atoms held, in a cell of 1.12 nm² by 25 Å, with a dipole correction. Its k-mesh is 2×2 shifted for structures and 3×3 for energies, which are extrapolated from a Gaussian smearing of 0.2 eV. Each energy had a search for lower electronic states. rev-vdW-DF2's also tested for a magnet, and the other methods have spin only where it found one. Free molecules and solids were relaxed in rev-vdW-DF2 too, in cells and meshes of their own, and each method has one cutoff for them and the slab. Atoms count as bonded within 1.22 times the sum of their covalent radii plus 0.1 Å, and hollows of different stacking aren't told apart. Wavenumbers are with the slab held still, so by the reduced mass the stretch of a bond to one of its atoms is too low, by up to about half where that atom is much the lighter.", "search": "The learned potential PET-MAD relaxed 112 starts, which were made by docking it at random sites. It then tried 64 changes to the lowest. Another learned potential relaxed 144 more starts. DFT relaxed 4 of the proposed structures.", "known_errors": ["Against 9 binding energies of H, O and small molecules on Ru, Rh and Ir, derived from measurements, the mean absolute error was 0.33 eV (29% of the mean size) in rev-vdW-DF2, 0.49 (43%) in r²SCAN+rVV10, 0.33 (29%) in optB88-vdW and 0.29 (25%) in RPBE. In rev-vdW-DF2, all of them were too strong. RPBE's error is mostly that of NH₃ and two alkanes, which it binds too weakly or not at all. In rev-vdW-DF2, 7 differences between them of over 0.2 eV (0.61 on average) were 25% off, and 100% had the right sign. So rev-vdW-DF2 missed our pass mark (0.2 eV and 25%, with differences under 50% off and 85% right in sign). Trends between faces are barely tested. No measured case had a halogen, a precursor or a large ligand, or was on Mo or a compound.", "A random 75 early fragments were searched again, about three times as hard and from another seed. In rev-vdW-DF2 that found a state over 0.1 eV lower (3% of a mean formation energy) in 6 of them, by at most 0.8 eV. The larger ones among them had had about 50 to 65 starts on PET-MAD, where later ones have 112."], "formation_energy_eV": {"reaction": "4 CH4(g) → CH3C(C)CH* + 6 H2(g)", "rev-vdW-DF2": 2.47, "r²SCAN+rVV10": 2.79, "optB88-vdW": 2.57, "RPBE": 3.79, "range": "1.32 eV, 45% of their mean size (0.32 eV without RPBE)", "signs": "agree"}, "in_rev-vdW-DF2": {"bonded": "C to 4 Mo; C to 2 Mo; C to 3 Mo", "bonds_to_the_slab_Å": {"C1–Mo(s)": [2.04, 2.12, 2.3, 2.47], "C2–Mo(s)": [2.4, 2.53], "C3–Mo(s)": [2.17, 2.29, 2.32]}, "own_bonds_Å": {"C1–C2": 1.45, "C2–C3": 1.44, "C3–H4": 1.11, "C2–C5": 1.51, "C5–H6": 1.1, "C5–H7": 1.1, "C5–H8": 1.1}, "bader_charge_e": -1.53, "bader_charges_e": {"C1": -0.91, "C2": -0.09, "C3": -0.67, "H4": 0.05, "C5": 0.03, "H6": 0.03, "H7": 0.01, "H8": 0.03}, "work_function_eV": {"clean": 4.84, "with_it": 4.36}, "d_band_centre_of_the_bonded_atoms_when_clean_eV": -0.21, "largest_move_of_a_slab_atom_Å": 0.23, "wavenumbers_cm-1": "65 98 156 270 286 305 401 472 517 558 735 856 974 994 1009 1214 1280 1343 1420 1427 2877 2937 2999 3028", "poses_and_their_eV_above_it_on_the_structures_mesh": [["C to 4 Mo; C to 2 Mo; C to 3 Mo", 0.0], ["C to 3 Mo (×2); C to 1 Mo", 0.29], ["C to 3 Mo (×3)", 0.29]], "structure_Å": "C1 0.00 0.00 1.13; C2 0.26 -1.03 2.10; C3 0.20 -2.38 1.60; H4 0.28 -3.17 2.37; C5 0.49 -0.72 3.56; H6 -0.47 -0.65 4.08; H7 1.09 -1.51 4.04; H8 1.01 0.24 3.66; Mo(s) -1.85 1.24 0.05; Mo(s) -1.20 -1.39 0.07; Mo(s) 0.91 1.44 0.00; Mo(s) 1.65 -1.28 0.16; Mo(s) -0.08 -3.87 0.05"}, "run_times": ["a search for a fragment's poses with the learned potential PET-MAD (72 atoms): 331 s on 16 vCPUs (AMD EPYC).", "relaxations with a learned potential, and not DFT (72 atoms): 24 s on one shared H100.", "rev-vdW-DF2 relaxation of a slab, 5 runs (64 to 72 atoms): 29 to 179 s each on 16 vCPUs (AMD EPYC).", "rev-vdW-DF2 single point on a slab, with a search for lower electronic states, 3 runs (64 to 72 atoms): 20 to 512 s each on 16 vCPUs (AMD EPYC, Intel Xeon).", "r²SCAN+rVV10 single point on a slab, with a search for lower electronic states, 2 runs (64 to 72 atoms): 157 to 166 s each on 16 vCPUs (AMD EPYC).", "optB88-vdW single point on a slab, with a search for lower electronic states, 2 runs (64 to 72 atoms): 41 to 61 s each on 16 vCPUs (AMD EPYC).", "RPBE single point on a slab, with a search for lower electronic states, 2 runs (64 to 72 atoms): 45 to 46 s each on 16 vCPUs (AMD EPYC).", "rev-vdW-DF2 force constants of an adsorbate by finite differences in the DFT code, 2 runs (72 atoms): 401 to 483 s each on 16 vCPUs (AMD EPYC)."]}